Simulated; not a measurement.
{"material": "amorphous HfAl₂O₅", "defect": "Ni in place of Al", "method": "These results are calculated by density functional theory, in the hybrid HSE06 unless a key names another functional. The film is modelled by 6 periodic cells, with no surface, which were chosen from 8 for a low energy and a wide gap. First the learned potential PET-MAD-S 1.6 quenched them from the melt at about 70 K/ps, with springs to keep hot anions from pairing. r²SCAN then aged each by keeping whichever of over 100 local disturbances lowered it, and r²SCAN+rVV10 relaxed it to zero stress. Plain r²SCAN then relaxed its atoms once more. Each site is a random Al atom of a cell. The film only relaxes about the defect, and isn't melted or annealed with it, so an impurity that was there during growth may be bonded otherwise. Our plane-wave PAW DFT code relaxed each charge at fixed volume and spin, first in r²SCAN (500 eV) from distorted starts and from the neighbouring charges' structures, and then in HSE06 (450 eV) from the best of those, at the k-point (¼, ¼, ¼), with Γ too for the band edges. Spin–orbit coupling and zero-point motion are left out. Charged cells have Kumagai and Oba's correction, and vertical levels that of Gake et al., both in our own code, with the film's dielectric constants from perturbation theory in r²SCAN, at Γ in one to three of its cells.", "known_error": "In our tests, mostly on vacancies, H and main-group guests in oxides and nitrides, a site's thermodynamic level in HSE06 moved by 0.05 eV in VASP at the same structures (root mean square), by 0.2 in a cell four times as large, and by 0.2 with 60% more starts, which moved a mean of six sites by 0.1. Most hardly moved, and a few by 1 eV or more. Those starts moved HSE06's vertical levels by 0.4 eV, and formation energies in both HSE06 and r²SCAN by 0.2, apart from two sites in Si₃N₄. Where we compared them, HSE06's gaps of such cells lay from about 1.5 eV under measured ones (SiO₂ and AlN) to about 1 over (Nb₂O₅), so whether a level near an edge is in a real film's gap isn't settled.", "check_against_measurements": "In HSE06, eleven vertical levels in amorphous oxides were 0.9 eV from measured absorption, photoemission and detrapping energies (root mean square), which misses our bar of 0.6, though an absorption also has the attraction that these leave out. The error in a change was 1.2 eV, against 2.1 for predicting none. HSE06's thermodynamic levels in two silicate glasses failed against redox potentials in melts: under 80% of pairs were in order, and changes were worse than predicting none. A melt compensates each charge and these cells don't, and the errors follow the defect's charge, by about 1 eV for each unit.", "definitions": "A level is the Fermi level at which two relaxed charges are equal in energy, whatever barrier lies between them. A vertical level keeps the atoms of its first charge, and has no attraction between electron and hole. Each method's edges are its own highest filled and lowest empty levels of the same cell with nothing added. They can be tail states, and they and the film's own traps can lie on the miscoordinated atoms that a fast quench leaves. U is the level at which a charge gains an electron less that at which it loses one. It is given only at sites where every carrier is on or beside the defect, and the spin on the Ni changes in both steps with no bond between anions made or broken, so its mean needn't be the difference of the mean levels. A carrier counts as spread if under about half of it lies in a sphere of 15 atoms' volume. So small a cell can't hold a shallow, hydrogen-like state. A state with no unpaired electron is spin-restricted. Each method has its own state of each charge, which is the lowest that it found, except that one with a spread carrier has to be 0.7 eV lower to count, and one with a carrier trapped elsewhere 0.5 eV. Charges that weren't tried can be lower, as the film itself can trap further carriers. A bond is any contact within 0.45 Å of the covalent radii's sum that no third atom bridges at over 80°. Formation energies have the Fermi level at the method's own valence edge, and exchange atoms with fcc Ni and fcc Al. They leave out what the glass itself gained, where undoing the defect shows a gain. If the Ni held all the change, its formal valence would be the charge plus 3. An atom's spin or share is that in its Voronoi cell.", "charges_tried": ["+1", "0", "−1", "−2"], "site": "6 of 6", "place_angstrom": [7.8, 1.38, 5.52], "bonds_of_the_Al_that_was_there_in_r2scan": "O at 1.75, O at 1.76, O at 1.76, O at 1.79 Å", "the_host_cells_atoms_by_number_of_bonds_in_r2scan": {"Al": {"4": 12, "5": 16}, "Hf": {"5": 1, "6": 6, "7": 6, "8": 1}, "O": {"2": 1, "3": 59, "4": 10}}, "structure_before_relaxing_made_from_the_r2scan_host": {"lattice_angstrom": [[10.791, 0.1, -0.042], [0.098, 10.955, 0.252], [-0.041, 0.252, 10.757]], "positions_angstrom": {"Al1": [6.26, 1.24, 0.0], "Al2": [2.2, 8.17, 2.0], "Al3": [8.25, 2.68, 8.55], "Al4": [1.73, 4.39, 8.65], "Al5": [5.03, 7.85, 1.93], "Al6": [6.22, 3.87, 6.17], "Al7": [8.32, 8.06, 10.44], "Al8": [5.21, 2.36, 2.54], "Al9": [2.79, 6.66, 9.93], "Al10": [5.79, 10.55, 2.61], "Al11": [7.37, 8.32, 4.0], "Al12": [9.44, 3.88, 0.47], "Al13": [8.97, 5.98, 2.09], "Al14": [10.79, 7.15, 8.44], "Al15": [3.87, 10.4, 11.01], "Al16": [1.21, 5.73, 1.28], "Al17": [8.58, 11.52, 2.58], "Al18": [5.78, 8.23, 9.68], "Al19": [8.44, 5.61, 4.8], "Al20": [10.71, 4.69, 6.47], "Al21": [3.26, 4.06, 3.18], "Al22": [4.01, 8.1, 4.74], "Al23": [6.09, 8.08, 6.47], "Al24": [4.8, 5.66, 8.22], "Al25": [1.66, 9.48, 9.8], "Al26": [0.92, 7.46, 5.62], "Al27": [5.47, 5.59, 3.84], "Hf28": [10.23, 8.89, 2.64], "Hf29": [9.37, 9.44, 5.95], "Hf30": [7.17, 10.64, 8.34], "Hf31": [10.33, 0.57, 7.71], "Hf32": [10.05, 2.88, 3.55], "Hf33": [2.32, 0.38, 2.7], "Hf34": [3.43, 1.25, 8.37], "Hf35": [2.83, 5.14, 5.9], "Hf36": [5.97, 4.76, 0.58], "Hf37": [10.67, 1.09, 0.13], "Hf38": [4.91, 0.54, 5.57], "Hf39": [1.71, 1.91, 5.59], "Hf40": [2.41, 3.09, 0.57], "Hf41": [7.77, 5.65, 8.47], "O42": [0.86, 5.72, 5.5], "O43": [2.72, 6.77, 0.94], "O44": [7.21, 1.45, 9.35], "O45": [5.57, 7.2, 4.8], "O46": [9.09, 5.53, 6.43], "O47": [10.81, 8.14, 6.98], "O48": [5.6, 0.9, 3.52], "O49": [2.68, 7.49, 5.71], "O50": [5.9, 4.79, 9.34], "O51": [7.29, 10.73, 6.12], "O52": [8.58, 4.13, 9.64], "O53": [1.34, 9.62, 2.91], "O54": [8.56, 1.6, 7.09], "O55": [5.67, 6.25, 2.12], "O56": [6.11, 2.66, 1.03], "O57": [10.48, 11.08, 5.95], "O58": [9.45, 4.78, 3.56], "O59": [13.15, 9.38, 0.61], "O60": [-0.23, 8.3, 4.61], "O61": [5.24, 0.49, 7.6], "O62": [3.12, 10.33, 9.27], "O63": [6.23, 6.52, 7.42], "O64": [3.43, 2.3, 2.33], "O65": [1.74, 5.21, 10.32], "O66": [4.63, 0.95, 10.21], "O67": [6.18, 8.89, 2.85], "O68": [10.48, 3.11, 5.49], "O69": [4.88, 9.38, 5.66], "O70": [2.99, 0.43, 4.6], "O71": [7.94, 4.74, 1.31], "O72": [0.72, 7.22, 2.28], "O73": [6.04, 8.93, 8.05], "O74": [3.65, 8.19, 3.02], "O75": [0.9, 1.64, 3.52], "O76": [6.84, 4.92, 4.86], "O77": [8.54, 1.55, 3.9], "O78": [2.66, 2.94, 9.29], "O79": [6.27, 2.23, 5.59], "O80": [9.27, 2.2, 1.54], "O81": [0.21, 5.32, 8.19], "O82": [8.55, 9.76, 3.69], "O83": [9.18, 7.19, 9.13], "O84": [7.08, 11.22, 1.61], "O85": [5.12, 3.91, 3.25], "O86": [10.29, 5.37, 1.04], "O87": [3.62, 1.88, 6.47], "O88": [7.38, 3.86, 7.48], "O89": [9.89, 10.69, 1.68], "O90": [5.02, 8.71, 0.38], "O91": [1.57, 3.71, 6.96], "O92": [3.66, 5.63, 4.08], "O93": [1.4, 7.78, 9.37], "O94": [8.26, 6.88, 3.54], "O95": [2.59, 3.49, 4.71], "O96": [9.1, 9.95, 7.92], "O97": [0.3, 10.55, 9.79], "O98": [7.71, 8.2, 5.74], "O99": [4.42, 7.06, 9.39], "O100": [9.05, 7.74, 1.29], "O101": [0.27, 3.23, 10.95], "O102": [1.8, 1.01, 0.75], "O103": [1.81, 4.34, 2.19], "O104": [6.94, 6.92, 10.24], "O105": [2.96, 5.63, 8.12], "O106": [7.37, 9.47, 10.03], "O107": [9.83, 1.94, 9.12], "O108": [1.49, 0.99, 7.46], "O109": [4.17, 10.64, 2.01], "O110": [4.07, 4.28, 0.65], "O111": [4.7, 4.6, 6.67], "Ni112": [7.8, 1.38, 5.52]}}, "gap_in_hse06_ev": 5.51, "gap_in_r2scan_ev": 4.44, "levels": [{"charges": "+1/0", "above_valence_edge_in_hse06_ev": 0.55, "below_conduction_edge_in_hse06_ev": 4.96, "above_valence_edge_in_r2scan_ev": 0.29}, {"charges": "0/−1", "above_valence_edge_in_hse06_ev": 1.52, "below_conduction_edge_in_hse06_ev": 3.99, "above_valence_edge_in_r2scan_ev": 1.21}, {"charges": "−1/−2", "above_valence_edge_in_hse06_ev": 4.29, "below_conduction_edge_in_hse06_ev": 1.22, "above_valence_edge_in_r2scan_ev": 3.32}], "vertical_levels": [{"from_charge": "+1", "to_charge": "0", "above_valence_edge_in_hse06_ev": 1.79, "below_conduction_edge_in_hse06_ev": 3.72}, {"from_charge": "0", "to_charge": "−1", "above_valence_edge_in_hse06_ev": 3.05, "below_conduction_edge_in_hse06_ev": 2.46}, {"from_charge": "−1", "to_charge": "0", "above_valence_edge_in_hse06_ev": 0.11, "below_conduction_edge_in_hse06_ev": 5.4}, {"from_charge": "−1", "to_charge": "−2", "above_valence_edge_in_hse06_ev": 5.93, "below_conduction_edge_in_hse06_ev": -0.42, "notes_on_hse06": ["Here it lies within the conduction band."]}, {"from_charge": "−2", "to_charge": "−1", "above_valence_edge_in_hse06_ev": 2.38, "below_conduction_edge_in_hse06_ev": 3.13}], "u_by_charge_in_hse06_ev": {"0": 0.97, "−1": 2.77}, "states_in_hse06": [{"charge": "+1", "unpaired_electrons": 0, "carriers": "on or beside the defect", "lowest_of_the_charges_tried_at_fermi_levels": "below 0.55 eV", "formation_energy_in_r2scan_ev": 5.62, "correction_included_in_hse06_ev": 0.2, "bonds_of_the_added_Ni": "O at 1.75, O at 1.77, O at 1.86, O at 1.87, O at 1.90 Å", "other_minima": [{"uncorrected_energy_over_this_in_hse06_ev": -0.46, "unpaired_electrons": 2, "carriers": "some trapped elsewhere in the film"}, {"uncorrected_energy_over_this_in_hse06_ev": -0.3, "unpaired_electrons": 4, "carriers": "some trapped elsewhere in the film"}], "unpaired_electrons_tried_in_either_method": [0, 2, 4], "starts": {"HSE06": 3, "r²SCAN": 20}, "largest_force_ev_per_angstrom": 0.017, "relaxed_positions_of_atoms_that_moved_over_0.15_angstrom": {"Al11": [7.25, 8.21, 4.0], "Al17": [8.41, 11.21, 2.71], "O54": [8.28, 1.37, 7.32], "O57": [9.88, 11.31, 5.88], "O77": [8.4, 1.51, 3.73], "O79": [6.45, 2.11, 5.59], "O80": [9.5, 2.44, 1.5], "O101": [0.34, 3.3, 10.68], "O108": [1.38, 0.9, 7.32], "Ni112": [8.13, 1.29, 5.57]}}, {"charge": "0", "unpaired_electrons": 1, "carriers": "on or beside the defect", "lowest_of_the_charges_tried_at_fermi_levels": "above 0.55 eV and below 1.52 eV", "formation_energy_in_r2scan_ev": 5.91, "bonds_of_the_added_Ni": "O at 1.79, O at 1.89, O at 1.90, O at 1.92, O at 1.97 Å", "atoms_with_most_spin": [{"atom": "Ni112", "spin": 0.82}, {"atom": "O51", "spin": 0.19, "from_the_added_atom_angstrom": 2.0, "bonds": "Ni at 1.97, Hf at 2.19, Hf at 2.32, Hf at 2.36 Å"}], "other_minima": [{"uncorrected_energy_over_this_in_hse06_ev": 0.13, "unpaired_electrons": 3}], "unpaired_electrons_tried_in_either_method": [1, 3], "starts": {"HSE06": 2, "r²SCAN": 16}, "largest_force_ev_per_angstrom": 0.021, "relaxed_positions_of_atoms_that_moved_over_0.15_angstrom": {"Al11": [7.24, 8.19, 4.0], "Al12": [9.56, 3.96, 0.4], "Al17": [8.4, 11.21, 2.71], "Hf29": [9.23, 9.38, 6.0], "O51": [7.23, 10.6, 6.2], "O54": [8.31, 1.4, 7.33], "O57": [9.9, 11.31, 5.89], "O77": [8.41, 1.52, 3.7], "O79": [6.42, 2.12, 5.59], "O80": [9.52, 2.45, 1.49], "O101": [0.36, 3.31, 10.68], "O108": [1.39, 0.93, 7.34], "Ni112": [8.13, 1.3, 5.55]}}, {"charge": "−1", "unpaired_electrons": 2, "carriers": "on or beside the defect", "lowest_of_the_charges_tried_at_fermi_levels": "above 1.52 eV and below 4.29 eV", "formation_energy_in_r2scan_ev": 7.12, "correction_included_in_hse06_ev": 0.07, "bonds_of_the_added_Ni": "O at 1.89, O at 1.95, O at 1.96, O at 2.02 Å", "atoms_with_most_spin": [{"atom": "Ni112", "spin": 1.72}], "unpaired_electrons_tried_in_either_method": [0, 2], "starts": {"HSE06": 2, "r²SCAN": 14}, "largest_force_ev_per_angstrom": 0.043, "relaxed_positions_of_atoms_that_moved_over_0.15_angstrom": {"Al11": [7.25, 8.18, 3.99], "Al12": [9.64, 3.98, 0.33], "Al17": [8.41, 11.19, 2.68], "O51": [7.23, 10.6, 6.21], "O54": [8.37, 1.41, 7.34], "O57": [10.22, 11.16, 5.94], "O77": [8.47, 1.54, 3.6], "O80": [9.63, 2.5, 1.43], "O101": [0.44, 3.33, 10.56], "Ni112": [8.03, 1.33, 5.48]}}, {"charge": "−2", "unpaired_electrons": 1, "carriers": "on or beside the defect", "lowest_of_the_charges_tried_at_fermi_levels": "above 4.29 eV", "formation_energy_in_r2scan_ev": 10.44, "correction_included_in_hse06_ev": 0.53, "bonds_of_the_added_Ni": "O at 1.97, O at 2.00, O at 2.03, O at 2.21, O at 2.24 Å", "atoms_with_most_spin": [{"atom": "Ni112", "spin": 1.02}], "unpaired_electrons_tried_in_either_method": [1, 3], "starts": {"HSE06": 2, "r²SCAN": 16}, "largest_force_ev_per_angstrom": 0.027, "relaxed_positions_of_atoms_that_moved_over_0.15_angstrom": {"Al1": [6.1, 1.28, -0.03], "Al7": [8.37, 8.21, 10.35], "Al11": [7.33, 8.04, 4.03], "Al13": [8.87, 6.08, 1.89], "Al17": [8.46, 11.73, 2.04], "Al19": [8.48, 5.32, 4.8], "Al22": [4.11, 7.88, 4.72], "Al23": [6.23, 8.49, 6.65], "Hf30": [7.26, 10.8, 8.39], "Hf31": [10.25, 0.72, 7.5], "Hf32": [9.84, 2.33, 4.2], "Hf37": [10.65, 1.11, -0.02], "Hf39": [1.89, 1.95, 5.63], "O44": [7.1, 1.64, 9.39], "O45": [5.74, 7.16, 4.49], "O51": [6.96, 10.36, 6.31], "O52": [8.62, 4.26, 9.55], "O54": [8.3, 1.44, 7.26], "O57": [10.06, 11.25, 5.66], "O58": [9.46, 4.2, 3.91], "O60": [-0.04, 8.36, 4.6], "O63": [6.18, 6.7, 7.44], "O66": [4.47, 1.0, 10.25], "O68": [10.55, 2.82, 6.05], "O69": [4.82, 9.18, 5.71], "O73": [6.08, 9.05, 8.31], "O75": [0.9, 1.61, 3.71], "O77": [8.32, 1.35, 3.39], "O79": [6.14, 2.16, 5.53], "O80": [9.0, 2.11, 0.86], "O82": [8.58, 9.37, 3.79], "O84": [6.91, 11.15, 1.44], "O91": [1.72, 3.74, 6.98], "O94": [8.35, 6.61, 3.52], "O96": [9.21, 9.98, 7.78], "O97": [0.3, 10.65, 9.64], "O98": [7.76, 8.03, 5.8], "O104": [6.97, 7.09, 10.24], "O106": [7.79, 9.79, 10.05], "O107": [9.9, 2.07, 8.96], "O108": [1.51, 0.85, 7.32], "O110": [4.06, 4.22, 0.49], "Ni112": [7.92, 1.21, 5.34]}}]}